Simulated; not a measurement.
{"formula": "Rb3Np3SnSe8", "space_group": "P2/m", "property": "Mössbauer parameters", "of": {"nucleus": "237Np"}, "method": {"name": "r²SCAN+rVV10", "program": "dft", "known_error": "In our tests its isomer shifts missed 6 measured ones by 6 mm/s on average, of a range of 92."}, "notes": ["The parameters are for atoms at rest. They are calculated with harder PAW data than usual. Velocities are for the γ ray of 59.54 keV. The coupling is eQVzz, for the ground level's tabulated quadrupole moment Q of +3886 mb (Stone, IAEA, INDC(NDS)-0833, 2021). A site's number counts its element's sites in the structure's order.", "The isomer shift is against NpAl₂, from the density at the nucleus by a straight line that is fitted to the measured shifts of 6 sites. So few sites, of which only one is in a metal, make the known error itself unsure. The one of Np(VI) was missed by 16 mm/s when it was left out of the fit. We haven't compared this nucleus's calculated couplings with measured ones.", "Spin–orbit coupling is left out, which can move the gradients at and beside Np and Sn. In our tests it moved some heavy elements' by next to nothing, and Bi's in Bi₂Se₃ by over half.", "The gradients are those of the magnetic state, whose order, uneven filling of the orbitals or slight distortion can give a site a gradient or an asymmetry that the structure's symmetry forbids.", "The remaining notes are on the crystal's structure and ground state.", "A partly filled 5f shell has several states in r²SCAN, and a calculation can end in one that is up to 0.1 eV per atom above the lowest, with another gap and another ranking of the magnetic orders. An order of the 5f electrons can distort a crystal far more here than it really does: in our tests it strained a cubic one by 3.5%.", "The ground state's moments on neptunium are the spins alone, without the orbital moments that spin–orbit coupling brings. The real moments on neptunium, and their order, may be quite different, or they may vanish.", "r²SCAN puts the filled 5f levels of neptunium too high and the empty ones too low, which can close a gap, and then makes its magnetic order unreliable.", "r²SCAN+rVV10 can give a metal moments that are too large, or that the real one lacks, and can choose the wrong order."], "caution": "The crystal's structure or ground state is in some doubt; see the notes after the results.", "structure": {"cell": {"a": 9.346, "b": 8.465, "c": 12.619, "beta": 97.23}, "sites": [["Rb", "1a", 0, 0, 0], ["Rb", "1h", 0.5, 0.5, 0.5], ["Rb", "4o", 0.2494, 0.2507, 0.2519], ["Np", "1c", 0, 0, 0.5], ["Np", "1e", 0.5, 0.5, 0], ["Np", "4o", 0.2497, 0.2511, 0.75], ["Sn", "1d", 0.5, 0, 0], ["Sn", "1f", 0, 0.5, 0.5], ["Se", "2m", 0.0322, 0, 0.7304], ["Se", "2m", 0.4674, 0, 0.7796], ["Se", "2n", 0.0401, 0.5, 0.7388], ["Se", "2n", 0.4662, 0.5, 0.7657], ["Se", "4o", 0.2142, 0.2402, 0.5194], ["Se", "4o", 0.2929, 0.2378, 0.9843]], "relaxed_in": "r²SCAN+rVV10", "starting_structure": "a calculated one from the Alexandria database"}, "values": {"sites": {"Np1": {"isomer_shift_mm_per_s": 4, "quadrupole_coupling_mm_per_s": null}, "Np2": {"isomer_shift_mm_per_s": 19, "quadrupole_coupling_mm_per_s": null}, "Np3": {"isomer_shift_mm_per_s": 15, "quadrupole_coupling_mm_per_s": null}}, "mean_isomer_shift_mm_per_s": 14}, "ground_state": {"method": "r²SCAN+rVV10", "program": "dft", "energy_above_hull_meV_per_atom": 25, "magnetic_order": "ferromagnetic", "kind_of_order_is_decided_in_this_method": false}, "notes_on_the_results": {"notes": ["At Np1 the calculation gives a quadrupole coupling eQVzz of +17.00 mm/s, from Vzz = +8.69 at 67° to its shortest bond (to Se) and η = 0.25, with Vzz in 10²¹ V/m².", "At Np2 the calculation gives a quadrupole coupling eQVzz of +33.07 mm/s, from Vzz = +16.9 at 55° to its shortest bond (to Se) and η = 0.61, with Vzz in 10²¹ V/m².", "At Np3 the calculation gives a quadrupole coupling eQVzz of +28.79 mm/s, from Vzz = +14.7 at 58° to its shortest bond (to Se) and η = 0.55, with Vzz in 10²¹ V/m².", "No quadrupole coupling is given as a value, since the f shell may be partly filled, and this calculation can't be relied on for which of its orbitals are filled.", "No hyperfine field is given, since at Np it usually comes mostly from the 5f electrons' orbital moment, which needs spin–orbit coupling.", "The remaining notes are on the crystal's structure and ground state.", "The crystal's relaxation began in space group R-3m with 15 atoms in the primitive cell, and didn't keep that symmetry.", "The magnetic order is undecided, since no other order was obtained on this structure.", "Spin–orbit coupling takes the ground state's density of states at the Fermi level from 0.19 to 0.28 per eV per atom."]}, "run_times": {"this_property": ["r²SCAN+rVV10 single point with electric field gradients, with its SCF unconverged, 2 runs (30 atoms, spin-polarised, 800 eV cutoff): 22 min (60 k-points) and 64 min (120 k-points) on 32 vCPUs (AMD EPYC).", "r²SCAN+rVV10 single point with electric field gradients, 2 runs (30 atoms, spin-polarised, 800 eV cutoff): 25 min (60 k-points) and 87 min (120 k-points) on 32 vCPUs (AMD EPYC).", "Together these used 105 vCPU-hours."]}}